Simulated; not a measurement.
{"formula": "FeB", "space_group": "Cmcm", "property": "optical response and colour of a metal", "method": {"name": "r²SCAN", "program": "dft", "known_error": "In our tests on 21 metals, its reflectance near 633 nm missed the measured one by 4 percentage points in the median, but by 19 to 28 in copper, TiN and AuAl₂, and in an earlier test by 38 in VN."}, "notes": ["The spectrum is that of independent particles, without local fields or spin–orbit coupling. The free electrons' damping isn't calculated, but taken as 0.1 eV. The transitions between bands are smeared by 0.1 eV, and their lifetimes, which would smooth peaks and dips, are left out.", "A reflectance is a flat surface's at normal incidence, and the colour is that of its mirror reflection in daylight. They and ε are means over polarisations. The film is free-standing and has that mean ε, and the sunlight is AM1.5G. The sphere is far smaller than the wavelength, and a value for a range is a mean over photon energy.", "These are the figures of the magnetic order that is given, and can change much with that order. The plasma energy and colour can be far off if the moments are false.", "The lowest plasmon is taken as the first energy at which ε₁ rises through zero with an ε₂ under 2, or under 5 if that zero is sharp.", "The remaining notes are on the crystal's structure and ground state.", "r²SCAN can give a metal moments that are too large, or that the real one lacks, and can choose the wrong order."], "structure": {"cell": {"a": 2.905, "b": 7.593, "c": 2.922}, "sites": [["Fe", "4c", 0, 0.1457, 0.25], ["B", "4c", 0, 0.4336, 0.25]], "relaxed_in": "r²SCAN", "starting_structure": "a calculated one from the Materials Project"}, "values": {"unscreened_plasma_energy_of_free_electrons_eV": 5.42, "least_unscreened_plasma_energy_over_polarisations_eV": 4.88, "polarisation_of_plasmon_and_onset": "along c", "lowest_plasmon_eV": null, "interband_onset_eV": null, "reflectance_percent": {"450 nm": 46, "550 nm": 46, "633 nm": 50, "650 nm": 51}, "permittivity_at_633_nm": {"ε1": 0.25, "ε2": 17}, "interband_ε2": {"0.5 eV": 41, "0.75 eV": 33, "1 eV": 24, "1.25 eV": 21, "1.5 eV": 18, "2 eV": 16, "3 eV": 14, "5 eV": 8.8}, "colour_CIELAB": {"L*": 74, "a*": 2, "b*": 1, "C*": 2}, "sunlight_absorbed_by_an_opaque_piece_percent": 43, "daylight_through_a_10_nm_film_percent": 29, "width_of_hyperbolic_range_eV": 0.0, "absorption_of_a_small_sphere_in_water_um2_per_um3": {"400 to 700 nm": 16, "700 to 1350 nm": 6.7}, "mean_interband_ε2_from_800_to_2500_nm": 26}, "ground_state": {"method": "r²SCAN", "program": "dft", "energy_above_hull_meV_per_atom": 0, "magnetic_order": "ferromagnetic"}, "notes_on_the_results": {"notes": ["The free electrons' plasma energy is 5.42 eV (5.2 along a, 4.9 along b and 6.1 along c). The plasmon is given for light polarised along c, where the crystal conducts best. That polarisation's ε₁ first rises through zero at 1.93 eV, but with an ε₂ of 11 that is too damped to count as a plasmon. That polarisation has no plasmon up to 24 eV.", "Up to 8 eV, the mean ε₂ of the transitions between bands has a local peak of 8.6 at 7.1 eV. For light polarised along c, the ε₂ of the transitions between bands is already over 1 at 0.3 eV, the lowest energy that is looked at, so no onset is given.", "At 633 nm, by axis, ε is −0.21 + 19i along a, 0.55 + 22i along b and 0.42 + 11i along c. Depending on the polarisation, it reflects 53% along a, 55% along b and 42% along c, a contrast of 12 points by the unrounded values.", "The absorption of a small sphere of it in water has no strong, clear peak between 0.5 and 5 eV, but rises to 46 μm² per μm³ by 5 eV. The sphere's plasmon needs ε₁ near −3.5 and a small ε₂.", "From 3.33 eV to 4.73 eV, ε₁ is negative for one polarisation and positive for another, and that is the widest of several such stretches. But to count as hyperbolic it has to be larger in size than ε₂ in both, and no such range is 0.05 eV wide. Within that stretch it comes nearest at 4.44 eV, where ε is −2.5 + 9.1i along a, 2.6 + 9.2i along b and 1.8 + 10i along c."]}, "run_times": {"this_property": ["r²SCAN single point with independent-particle optics (4 atoms, 6,912 k-points, 23 empty bands, spin-polarised): 2.1 min on 16 vCPUs (AMD EPYC)."]}}